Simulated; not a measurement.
{"what": "The passage of one Ca atom through monolayer 1H-WSe₂ with a vacancy of one W and three of its Se neighbours (cut from the upper face).", "series": ["Metals through monolayer 1H-WSe₂ with a vacancy of one W and three of its Se neighbours (cut from the upper face) (the metal changes)", "Ca through openings in monolayer 1H-WSe₂ (the opening changes)"], "method": "Plane-wave PAW DFT in our DFT code, with a smooth cutoff about 450 eV, Gaussian smearing of 0.01 eV, a dipole correction and a search for lower electronic states at each minimum and top. Structures, and every value that names no other method, are from r²SCAN+rVV10 on Γ alone, at its own lattice constant. The values of HSE06+rVV10, rev-vdW-DF2, RPBE are single points at those structures, and not their own minima or saddles. HSE06's rVV10 has our DFT code's own fitted damping. RPBE has no dispersion. Each value under energies includes the change that r²SCAN+rVV10 gave on a Γ-centred 3×3 k-mesh. The periodic cell is neutral, with one guest, and the sheet free-standing, with no substrate, metal film or field. Energies are static, with no zero-point or thermal terms, and with collinear spin and no spin–orbit coupling.", "search": "The learned potential PET-MAD-S 1.6 proposed the structures: it dropped the atom on up to ten spots of each face (or of one, where they're alike) and put it at 16 random places in the sheet, all within 2.5 Å of the defect's middle, and relaxed 11 ways through, of which 1 had its minima relaxed in DFT. The minima and tops given here were then relaxed in r²SCAN+rVV10, with every atom free and the cell fixed, the tops by a climbing elastic band. The atom was also dropped into the widest channel in r²SCAN+rVV10 itself. The path is the lowest over all those hops, which may be joined through copies by symmetry. Hops that looked far lower than the highest weren't climbed. No path was tried on which the atom stays behind in place of one of the sheet's, so a lower route may exist.", "lab_check": "The barriers are unchecked, as we found no measured one for a metal's passage through a known opening. Against related measurements, mostly on supported sheets or bulk crystals, r²SCAN+rVV10 missed two of our marks. Taking a top under the free atom's energy plus 0.3 eV as passable, it gave 4 of 5 reported outcomes (3 of them inferred with DFT's help), but not the only one that was blocked, Au at bilayer silica. For K on graphene it gave a binding 46% (0.46 eV) stronger, and a height just over 7% lower, than those on graphite, against marks of 25% and 7%. It met our marks on 6 bond lengths in graphene's holes (1.2% off on average; 4 are EXAFS fits of N-doped carbon powders) and on adatoms' sites and magnetism (5 of 6 right, but not Co's site).", "known_errors": "The search can miss a lower path or minimum. A second one, with other random starts and twice the effort, moved 5 of 58 random cases' barriers by over 0.1 eV: one down by 0.4 eV (53%), and four up by 8 to 14%. Another learned potential led DFT to a barrier over 0.1 eV lower in 2 of 27 (by 4 to 5%), and to such a deeper minimum in 1 of 28 (by 7% of its binding). Cells about twice as large moved 10 barriers by 0.05 eV on average (1.5% of their mean, but 45% of the smallest), and their binding energies by up to 7%, though the cases that depend most on the k-mesh weren't among them. In 4 cases VASP, on the same structures, differed by up to 0.02 eV in the barrier (at most 8%) and up to 0.13 eV in the binding energy (29% of that one).", "definitions": "A minimum counts if the guest has pulled none of the sheet's atoms from its place and lies within 3.3 Å of the defect's axis, or else only where no other was found. A landing is the lowest such one that an atom dropped from that side relaxed into, which can lie within the sheet, or at which the proposed paths stopped at over 2.2 Å from the middle on that side, if the way from there has the same top. A barrier is the path's top over that landing, so it leaves out the energy to get away again afterwards. The binding energy is the free atom's and the empty sheet's, less that of the deepest minimum that counts, which needn't lie on the path. A height is over the sheet's middle plane, as that lies about the atom. The solid metal is fcc Ca.", "empty_sheet": {"cell": "W26Se51", "unstrained_lattice_constant_A": 3.299, "faces_are_alike": false, "widest_straight_channel_radius_to_the_nuclei_A": 1.76, "cell_moment_muB": {"r²SCAN+rVV10": 0.0, "HSE06+rVV10": 0.0, "rev-vdW-DF2": 0.0, "RPBE": 0.0}, "highest_filled_and_lowest_empty_level_from_the_upper_vacuum_eV": {"r²SCAN+rVV10": [-5.17, -4.31], "HSE06+rVV10": [-5.39, -4.2]}, "about": "This is the lowest form that was found from starts near the plain cut. One whose atoms have hopped to other sites could be lower.", "largest_move_as_the_opening_relaxed_A": 2.64, "rebuilt": "Its lowest form that was found, which is used here, has moved one Se from a height of -1.7 to 0.9 Å."}, "free_atom_moment_muB": {"r²SCAN+rVV10": 0.0, "HSE06+rVV10": 0.0, "rev-vdW-DF2": 0.0, "RPBE": 0.0}, "outcome": "In r²SCAN+rVV10 the opening holds the atom 3.4 eV more tightly than the perfect sheet does, so getting away costs more than passing.", "energies": {"barrier_from_above_eV": {"r²SCAN+rVV10": 0.85, "HSE06+rVV10": 0.81, "rev-vdW-DF2": 0.89, "RPBE": 0.83}, "barrier_from_below_eV": {"r²SCAN+rVV10": 0.54, "HSE06+rVV10": 0.45, "rev-vdW-DF2": 0.49, "RPBE": 0.44}, "binding_energy_eV": {"r²SCAN+rVV10": 4.36, "HSE06+rVV10": 4.19, "rev-vdW-DF2": 3.91, "RPBE": 3.41}, "top_over_the_free_atom_eV": {"r²SCAN+rVV10": -3.38, "HSE06+rVV10": -3.27, "rev-vdW-DF2": -2.93, "RPBE": -2.47}, "top_over_the_deepest_minimum_eV": {"r²SCAN+rVV10": 0.99, "HSE06+rVV10": 0.92, "rev-vdW-DF2": 0.99, "RPBE": 0.94}, "deepest_minimum_over_the_solid_metal_eV": {"r²SCAN+rVV10": -2.13}, "top_over_the_solid_metal_eV": {"r²SCAN+rVV10": -1.14}, "deepest_minimum_over_an_adatom_on_the_perfect_sheet_eV": {"r²SCAN+rVV10": -3.39, "HSE06+rVV10": -3.44, "rev-vdW-DF2": -3.27, "RPBE": -3.35}, "top_over_an_adatom_on_the_perfect_sheet_eV": {"r²SCAN+rVV10": -2.41, "HSE06+rVV10": -2.52, "rev-vdW-DF2": -2.28, "RPBE": -2.41}}, "agreement": {"barrier_from_above": "The 4 functionals span 0.08 eV (9% of r²SCAN+rVV10's value), and agree on the sign.", "binding_energy": "The 4 functionals span 0.95 eV (22% of r²SCAN+rVV10's value), and agree on the sign.", "top_over_the_free_atom": "The 4 functionals span 0.91 eV (27% of r²SCAN+rVV10's value), and agree on the sign."}, "rates": {"about": "log₁₀ of the passages a second of an atom at the upper landing, by Arrhenius's law with an assumed, and not calculated, attempt frequency of 10¹³ per second. It leaves out getting away on the far side, and the atom's leaving by easier ways.", "at_100_C": {"r²SCAN+rVV10": 1.5, "HSE06+rVV10": 2.1, "rev-vdW-DF2": 1.0, "RPBE": 1.8, "spread_in_decades": 1.1}, "at_400_C": {"r²SCAN+rVV10": 6.6, "HSE06+rVV10": 6.9, "rev-vdW-DF2": 6.3, "RPBE": 6.8, "spread_in_decades": 0.6}}, "landing_from_above": {"height_A": 0.96, "nearest_neighbours_A": {"Se": [2.7, 3.02, 3.02, 3.04], "W": [3.14, 3.14, 3.56, 3.56]}, "guest_hirshfeld_moment_muB": 0.0, "guest_bader_charge_e": 1.4, "largest_move_of_a_sheet_atom_A": 1.14, "cell_moment_muB": {"r²SCAN+rVV10": 0.0, "HSE06+rVV10": 0.0, "rev-vdW-DF2": 0.0, "RPBE": 0.0}, "highest_filled_and_lowest_empty_level_from_the_upper_vacuum_eV": {"r²SCAN+rVV10": [-5.02, -4.44], "HSE06+rVV10": [-5.21, -4.34]}}, "landing_from_below": {"height_A": -2.34, "nearest_neighbours_A": {"Se": [2.79, 2.8, 2.99], "W": [3.11, 3.3]}, "guest_hirshfeld_moment_muB": 0.0, "guest_bader_charge_e": 1.46, "largest_move_of_a_sheet_atom_A": 0.76, "cell_moment_muB": {"r²SCAN+rVV10": 0.0, "HSE06+rVV10": 0.0, "rev-vdW-DF2": 0.0, "RPBE": 0.0}, "highest_filled_and_lowest_empty_level_from_the_upper_vacuum_eV": {"r²SCAN+rVV10": [-4.93, -4.37], "HSE06+rVV10": [-5.14, -4.27]}}, "deepest_minimum": {"height_A": 0.74, "nearest_neighbours_A": {"Se": [2.97, 3.01, 3.01], "W": [3.44, 3.44, 3.45, 3.45, 3.45, 3.45]}, "guest_hirshfeld_moment_muB": 0.0, "guest_bader_charge_e": 1.42, "largest_move_of_a_sheet_atom_A": 2.69, "cell_moment_muB": {"r²SCAN+rVV10": 0.0, "HSE06+rVV10": 0.0, "rev-vdW-DF2": 0.0, "RPBE": 0.0}, "highest_filled_and_lowest_empty_level_from_the_upper_vacuum_eV": {"r²SCAN+rVV10": [-4.94, -4.51], "HSE06+rVV10": [-5.18, -4.44]}}, "top_of_the_path": {"height_A": -0.7, "nearest_neighbours_A": {"Se": [2.71, 2.71, 2.82], "W": [3.17, 3.17, 3.45, 3.45]}, "guest_hirshfeld_moment_muB": 0.0, "guest_bader_charge_e": 1.38, "largest_move_of_a_sheet_atom_A": 0.94, "cell_moment_muB": {"r²SCAN+rVV10": 0.0, "HSE06+rVV10": 0.0, "rev-vdW-DF2": 0.0, "RPBE": 0.0}, "highest_filled_and_lowest_empty_level_from_the_upper_vacuum_eV": {"r²SCAN+rVV10": [-5.17, -4.81], "HSE06+rVV10": [-5.41, -4.65]}, "energy_of_bending_the_sheet_alone_eV": 1.56}, "path": {"about": "From above to below, in r²SCAN+rVV10, without the finer mesh. Energies count from the landing from above, and the images' include the smearing's entropy.", "steps": [{"minimum_eV": 0.0, "height_A": 0.96, "nearest_neighbours_A": {"Se": [2.7, 3.02, 3.02, 3.04], "W": [3.14, 3.14, 3.56, 3.56]}}, {"hop": "climbed", "top_eV": 0.84, "images_height_A": [0.96, 0.64, 0.06, -0.7, -1.58, -2.11, -2.34], "images_eV": [0.0, 0.21, 0.59, 0.84, 0.54, 0.37, 0.32], "images_cell_moment_muB": [0.0, 0.0, 0.0, 0.0, 0.0, 0.0, 0.0]}, {"minimum_eV": 0.32, "height_A": -2.34, "nearest_neighbours_A": {"Se": [2.79, 2.8, 2.99], "W": [3.11, 3.3]}}], "crosses_this_far_from_the_axis_A": 0.1}, "structures": {"about": "Cartesian positions in Å, from r²SCAN+rVV10, of the guest and of 24 of the sheet's atoms about its way.", "cell": [[14.846, 8.572, 0.0], [-14.846, 8.572, 0.0], [0.0, 0.0, 17.0]], "empty": ["W 3.30 0.01 -0.01", "Se 4.90 -0.91 1.67", "Se 4.91 -0.97 -1.68", "Se -3.05 1.76 1.53", "Se -3.29 1.90 -1.81", "Se 1.18 -0.68 0.91", "W -1.62 2.91 -0.21", "Se 0.07 1.68 -1.38", "Se -1.61 4.69 1.58", "W 1.68 2.93 -0.11", "Se 3.20 1.92 1.63", "Se 3.30 1.84 -1.72", "Se 1.62 4.75 1.62", "Se 1.69 4.78 -1.76", "W -1.69 -2.92 -0.11", "Se -0.06 -3.73 1.63", "Se 0.05 -3.77 -1.72", "W 1.64 -2.86 -0.01", "Se 3.24 -3.79 1.67", "Se 3.29 -3.77 -1.68", "Se -3.30 -3.78 1.62", "Se -4.87 -0.95 1.58", "W -3.34 -0.05 -0.21", "Se -1.42 -0.90 -1.38"], "landing_from_above": ["Ca -0.48 0.28 1.04", "W 3.33 -0.15 0.12", "Se 5.01 -0.95 1.74", "Se 4.88 -1.01 -1.64", "Se -3.08 1.78 1.53", "Se -3.29 1.90 -1.83", "Se 1.75 -1.01 1.84", "W -1.62 2.93 -0.21", "Se 0.05 1.73 -1.56", "Se -1.60 4.73 1.56", "W 1.55 2.94 -0.14", "Se 3.13 1.91 1.61", "Se 3.23 1.72 -1.63", "Se 1.58 4.76 1.59", "Se 1.67 4.79 -1.79", "W -1.77 -2.82 -0.14", "Se -0.09 -3.67 1.61", "Se 0.12 -3.66 -1.63", "W 1.80 -2.80 0.12", "Se 3.33 -3.87 1.74", "Se 3.32 -3.72 -1.64", "Se -3.33 -3.75 1.59", "Se -4.90 -0.97 1.56", "W -3.35 -0.07 -0.21", "Se -1.47 -0.91 -1.56"], "landing_from_below": ["Ca 1.21 -0.45 -2.17", "W 3.32 -0.18 0.10", "Se 4.97 -0.95 1.75", "Se 4.94 -1.03 -1.64", "Se -3.00 1.82 1.50", "Se -3.30 1.92 -1.79", "Se 1.25 -0.71 1.19", "W -1.55 2.93 -0.27", "Se -0.01 2.06 -2.04", "Se -1.56 4.69 1.53", "W 1.48 2.95 -0.27", "Se 3.05 1.92 1.52", "Se 3.21 1.73 -1.69", "Se 1.55 4.70 1.53", "Se 1.68 4.84 -1.83", "W -1.67 -2.90 -0.09", "Se -0.05 -3.72 1.66", "Se 0.10 -3.70 -1.72", "W 1.71 -2.84 0.04", "Se 3.27 -3.82 1.72", "Se 3.35 -3.77 -1.64", "Se -3.30 -3.76 1.63", "Se -4.87 -0.96 1.61", "W -3.35 -0.04 -0.16", "Se -1.42 -0.83 -1.30"], "deepest_minimum": ["Ca 0.02 0.01 0.64", "W 3.36 -0.21 -0.19", "Se 4.87 -1.00 1.65", "Se 5.06 -1.01 -1.77", "Se -2.96 1.72 1.55", "Se -3.27 1.89 -1.71", "Se 1.62 -0.94 -1.72", "W -1.54 2.98 -0.15", "Se 0.00 1.87 -1.72", "Se -1.58 4.72 1.66", "W 1.50 3.01 -0.19", "Se 2.88 1.66 1.50", "Se 3.24 1.87 -1.72", "Se 1.57 4.71 1.65", "Se 1.66 4.89 -1.77", "W -1.79 -2.81 -0.14", "Se 0.01 -3.42 1.55", "Se 0.01 -3.77 -1.71", "W 1.81 -2.83 -0.15", "Se 3.30 -3.73 1.66", "Se 3.38 -3.87 -1.75", "Se -3.28 -3.72 1.66", "Se -4.86 -0.98 1.66", "W -3.33 -0.14 -0.14", "Se -1.58 -0.91 -1.69"], "top_of_the_path": ["Ca 0.29 -0.17 -0.67", "W 3.34 -0.14 0.20", "Se 5.01 -0.95 1.84", "Se 4.90 -1.03 -1.55", "Se -2.84 1.64 1.32", "Se -3.26 1.88 -1.87", "Se 1.56 -0.90 1.74", "W -1.51 3.04 -0.36", "Se 0.03 2.15 -2.04", "Se -1.55 4.69 1.52", "W 1.54 3.02 -0.23", "Se 3.08 1.97 1.60", "Se 3.21 1.70 -1.62", "Se 1.56 4.76 1.56", "Se 1.71 4.88 -1.83", "W -1.85 -2.84 -0.23", "Se -0.16 -3.65 1.60", "Se 0.13 -3.63 -1.62", "W 1.79 -2.83 0.20", "Se 3.33 -3.86 1.84", "Se 3.34 -3.73 -1.55", "Se -3.34 -3.73 1.56", "Se -4.84 -1.00 1.52", "W -3.39 -0.21 -0.36", "Se -1.85 -1.10 -2.04"]}, "run_times": ["relaxation with r²SCAN+rVV10 in our DFT code (3 atoms): 8 s on 8 vCPUs (AMD EPYC).", "starting structures, relaxed by the learned potential PET-MAD-S 1.6 (77 atoms): 71 s on 4 vCPUs (AMD EPYC).", "r²SCAN+rVV10 relaxations in our DFT code, with searches for lower electronic states, 30 runs (77 to 78 atoms): 154 to 2,629 s each on 16 vCPUs (AMD EPYC, Intel Xeon).", "a search for resting places and paths, by the learned potential PET-MAD-S 1.6 (78 atoms): 635 s on 8 vCPUs (Intel Xeon).", "r²SCAN+rVV10 climbing elastic band in our DFT code, with a search for lower electronic states at its top, 2 runs (78 atoms): 757 to 5,439 s each on 16 vCPUs (AMD EPYC, AMD EPYC 9755).", "single points in our DFT code, with searches for lower electronic states, by r²SCAN+rVV10, rev-vdW-DF2, RPBE, 6 runs (1 to 78 atoms): 50 to 2,563 s each on 16 vCPUs (AMD EPYC, AMD EPYC 9755, Intel Xeon, Intel Xeon Platinum 8488C).", "HSE06+rVV10 single point in our DFT code, started from r²SCAN+rVV10's, with searches for lower electronic states, 5 runs (1 to 78 atoms): 21 to 189 s each on one H100.", "single points in our DFT code, with searches for lower electronic states, by r²SCAN+rVV10 (77 atoms): 1,794 s on 16 vCPUs (Intel Xeon).", "HSE06+rVV10 single point in our DFT code, started from r²SCAN+rVV10's, with searches for lower electronic states (77 atoms): 62 s on one H200.", "r²SCAN+rVV10 relaxation of the solid metal in our DFT code (1 atoms): 23 s on 8 vCPUs (AMD EPYC)."]}